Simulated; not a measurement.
{"formula": "NaUO3", "space_group": "Pnma", "property": "effective masses", "method": {"name": "r²SCAN+U without spin–orbit coupling or phonons, as the bare bands' conductivity masses, averaged over each edge's carriers at 300 K", "program": "The DFT code and BoltzTraP2 26.3.1"}, "notes": ["A carrier's mass is the harmonic mean over directions.", "The distance to the next band is the least at one k-point, among the states within 0.1 eV of the edge.", "The moments are held in their order, which a real crystal may have lost at 300 K. Another order, even of nearly the same energy, can halve or double a heavy mass.", "Values are capped at 50 mₑ. A heavier mass is only rough, and the interpolation's noise can make it far too light.", "These masses can depend strongly on the U, and with the same U two codes differed by a quarter in one of our tests. Real carriers in such a crystal may hop as small polarons, which are left out.", "In reality an actinide's 5f bands are much changed by spin–orbit coupling and by correlation, which are left out, so the figures for any edge that is made of them are only a rough guide.", "The remaining notes are on the crystal's structure and ground state.", "The ground state's moments on uranium are the spins alone, without the orbital moments that spin–orbit coupling brings. The real moments on uranium, and their order, may be quite different, or they may vanish.", "In our tests on UO₂, CeO₂ and CeF₃, the gap in r²SCAN+U was about 1 to 3 eV too narrow (against the measured gaps in Chen and Kaltsoyannis, J. Phys. Chem. C 126, 11426, 2022; Lukens et al., Chemical Science, 2023; and Itoh et al., Journal of Luminescence, 2009).", "With spin–orbit coupling a gap in r²SCAN+U is usually too narrow, so it needn't be nearer the real one than the gap without.", "r²SCAN+U can choose the wrong magnetic order, or give one to a crystal that really has none."], "caution": "Some of these results are doubtful; see the notes after them.", "values": {"electron_mass_mₑ": 3.0, "electron_masses_by_direction_mₑ": {"along c": 2.9, "along a": 3.0, "along b": 3.2}, "electron_density_of_states_mass_mₑ": 5.3, "effective_density_of_conduction_states_at_300_K_per_cm3": 3.1e+20, "conduction_bottom_at": "Γ", "distance_to_the_next_conduction_band_of_its_spin_eV": 0.0, "hole_mass_mₑ": "over 50", "hole_masses_by_direction_mₑ": {"along c": "over 50", "along a": "over 50", "along b": "over 50"}, "hole_density_of_states_mass_mₑ": "over 50", "valence_top_at": "Γ", "distance_to_the_next_valence_band_of_its_spin_eV": 0.0}, "structure": {"cell": {"a": 5.914, "b": 8.281, "c": 5.765}, "sites": [["Na", "4c", 0.0353, 0.25, 0.4933], ["U", "4a", 0, 0, 0], ["O", "4c", 0.4641, 0.25, 0.5998], ["O", "8d", 0.1986, 0.5522, 0.6958]], "relaxed_in": "r²SCAN+U (U = 1 eV on uranium)", "starting_structure": "a measured one from the Crystallography Open Database"}, "ground_state": {"method": "r²SCAN+U", "program": "dft", "energy_above_hull_meV_per_atom": 0, "magnetic_order": "antiferromagnetic"}, "notes_on_the_results": {"notes": ["Holes, whose edge lies at Γ: 830 mₑ along c, 1200 along a and 1400 along b, with a harmonic mean of 1100. Their density-of-states mass, with all bands and valleys, is 54 mₑ. At the edge's own wavevector, the next band of its spin lies 0.02 eV lower. Among the states within 0.1 eV of the edge, that vertical distance falls to zero."], "on_the_method": {"known_error": "We have no test on magnets or on bands as narrow as its electrons' and holes', whose masses depend strongly on the functional and the U, and whose real carriers often hop as small polarons."}}, "run_times": {"this_property": ["r²SCAN+U single point with band energies, 6 runs (20 atoms, 150 k-points, spin-polarised): from 49 s (bands at 1 k-point) to 1.9 min (bands at 320 k-points) on 16 vCPUs (AMD EPYC), summing to 8.5 min.", "BoltzTraP2, band interpolation and Boltzmann transport (20 atoms, 24 bands, 580 irreducible k-points): 9 s on 4 vCPUs (AMD EPYC).", "Together these used 2.3 vCPU-hours."]}}